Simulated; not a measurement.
{"formula": "Cu2HgSiSe2S2", "space_group": "Fmm2", "property": "Raman spectrum", "method": {"name": "harmonic modes at Γ, from force constants, Born charges and Raman tensors by perturbation theory in r²SCAN, with Placzek's formula for a powder's areas at 532 nm and 300 K, off resonance", "program": "The DFT code, with our own scripts for the modes, their symmetries and their areas", "known_error": "In our tests on 40 insulators, half of 110 measured Raman lines were met within 1.4%, and nine in ten within 7%."}, "notes": ["Strongest means of largest area. Widths aren't calculated, and a narrow line may stand taller.", "Only a few kinds of bond are examined in naming a mode's motion, so it may also stretch others.", "The values leave out spin–orbit coupling.", "The remaining notes are on the crystal's structure and ground state.", "r²SCAN puts Cu's and Ag's filled d levels too high, so such a compound's gap is typically 0.6 to 1.1 eV too narrow, and can close."], "caution": "Some of these results are doubtful; see the notes after them.", "values": {"lines_allowed_by_symmetry": 21, "strongest_line_cm-1": null, "strongest_line_percent_of_area": null, "strongest_line_efficiency_1e-9_per_cm_per_sr": null, "total_efficiency_1e-9_per_cm_per_sr": null, "lines": [{"frequency_cm-1": 32, "symmetry": "B1", "area_percent_of_strongest": null, "kinetic_energy_and_motion": "Hg 56%, Cu 22%, Se 20%"}, {"frequency_cm-1": 44, "symmetry": "B2", "area_percent_of_strongest": null, "kinetic_energy_and_motion": "Cu 40%, Hg 37%"}, {"frequency_cm-1": 52, "symmetry": "A1", "area_percent_of_strongest": null, "kinetic_energy_and_motion": "Hg 59%, Se 16%"}, {"frequency_cm-1": 70, "symmetry": "A2", "area_percent_of_strongest": null, "kinetic_energy_and_motion": "Cu 84%"}, {"frequency_cm-1": 105, "symmetry": "B2", "area_percent_of_strongest": null, "kinetic_energy_and_motion": "Cu 73%, Se 21%"}, {"frequency_cm-1": 110, "symmetry": "B1", "area_percent_of_strongest": null, "kinetic_energy_and_motion": "Cu 76%"}, {"frequency_cm-1": 140, "symmetry": "A1", "area_percent_of_strongest": null, "kinetic_energy_and_motion": "Cu 66%, Se 26%"}, {"frequency_cm-1": 142, "symmetry": "B2", "area_percent_of_strongest": null, "kinetic_energy_and_motion": "Se 43%, Cu 32%, Hg 19%"}, {"frequency_cm-1": 145, "symmetry": "B1", "area_percent_of_strongest": null, "kinetic_energy_and_motion": "Cu 50%, S 28%"}, {"frequency_cm-1": 179, "symmetry": "A2", "area_percent_of_strongest": null, "kinetic_energy_and_motion": "Se 87%"}, {"frequency_cm-1": 182, "symmetry": "B2", "area_percent_of_strongest": null, "kinetic_energy_and_motion": "Se 76%, Cu 15%"}, {"frequency_cm-1": 193, "symmetry": "A1", "area_percent_of_strongest": null, "kinetic_energy_and_motion": "Se 91%"}, {"frequency_cm-1": 194, "symmetry": "B1", "area_percent_of_strongest": null, "kinetic_energy_and_motion": "Se 43%, S 28%, Cu 19%"}, {"frequency_cm-1": 245, "symmetry": "B1", "area_percent_of_strongest": null, "kinetic_energy_and_motion": "S 77%"}, {"frequency_cm-1": 253, "symmetry": "A1", "area_percent_of_strongest": null, "kinetic_energy_and_motion": "S 81%, Se 18%"}, {"frequency_cm-1": 270, "symmetry": "B2", "area_percent_of_strongest": null, "kinetic_energy_and_motion": "S 75%, Cu 18%; stretches Cu–S"}, {"frequency_cm-1": 289, "symmetry": "A2", "area_percent_of_strongest": null, "kinetic_energy_and_motion": "S 95%; stretches Cu–S"}, {"frequency_cm-1": 302, "symmetry": "A1", "area_percent_of_strongest": null, "kinetic_energy_and_motion": "S 63%, Se 19%, Si 17%"}, {"frequency_cm-1": 379, "symmetry": "B2", "area_percent_of_strongest": null, "kinetic_energy_and_motion": "Si 84%, Se 15%"}, {"frequency_cm-1": 464, "symmetry": "A1", "area_percent_of_strongest": null, "kinetic_energy_and_motion": "Si 65%, S 32%; stretches Si–S"}, {"frequency_cm-1": 465, "symmetry": "B1", "area_percent_of_strongest": null, "kinetic_energy_and_motion": "Si 60%, S 40%; stretches Si–S"}], "optical_modes_by_where_symmetry_allows_them": {"Raman": "3A2", "Raman and infrared": "6A1 + 6B1 + 6B2"}, "mean_electronic_permittivity": 9.54}, "structure": {"cell": {"a": 7.92, "b": 7.962, "c": 10.574}, "sites": [["Cu", "8b", 0.25, 0.25, 0], ["Hg", "4a", 0, 0, 0.2376], ["Si", "4a", 0, 0, 0.7272], ["Se", "8c", 0, 0.2195, 0.8681], ["S", "8d", 0.2167, 0, 0.6043]], "relaxed_in": "r²SCAN", "starting_structure": "a calculated one from the Open Quantum Materials Database"}, "ground_state": {"method": "r²SCAN", "program": "dft", "energy_above_hull_meV_per_atom": 23, "magnetic_order": "none"}, "notes_on_the_results": {"notes": ["In r²SCAN the least direct gap is only 0.53 eV, under our limit of 0.7 eV, below which a response of third order depends strongly on the gap, and may not be converged. So the lines' areas are unsettled, and nothing that rests on them counts as a value.", "Its lines under 50 cm⁻¹ aren't counted among the strongest, in the shares or in the efficiencies. They lie close to the laser's own line, and their areas go nearly as the inverse square of an unsure frequency. As calculated, and in percent of the strongest line above 50 cm⁻¹, those areas are 9 at 32 and 1 at 44 cm⁻¹.", "By the unsettled areas, the line of largest area above 50 cm⁻¹, at 193 cm⁻¹ and of symmetry A1, has an efficiency of 9138 × 10⁻⁹ per cm and steradian, and 24% of the area of all the transverse lines above 50 cm⁻¹. Together, they have 38709 × 10⁻⁹ per cm and steradian.", "The line at 52 cm⁻¹ is 69% as strong as the strongest, so the calculation's error could make them change places.", "A spectrum might not resolve the strongest and the line at 194.4 cm⁻¹. As one line, they would have an efficiency of 11732 × 10⁻⁹ per cm and steradian, but only vibrations that symmetry makes equal count as one line here.", "In the vibration at 193 cm⁻¹, with the largest move of an atom taken as 0.1 Å, the first-order changes of length include +0.02 Å for Cu–S (2.29 Å long), +0.02 Å for Si–Se (2.30 Å long) and −0.11 Å for Hg–Se (2.63 Å long).", "With a least direct gap of only 0.53 eV in r²SCAN, the Raman strengths are rough, and in our test a gap of 1.2 eV gave ZnO the wrong strongest line. They grow fast as a gap narrows, so any error in the gap shows in them, and a laser of 2.33 eV that is near the real gap, or above it, gives other strengths, by resonance.", "Polar modes are given at their transverse frequencies, with only the Raman area that is scattered within about 15 cm⁻¹ of those. Their longitudinal and oblique waves scatter at other frequencies, up to 493 cm⁻¹, and are left out of the lines, the total and the shares.", "A separate calculation of its harmonic spectrum, by frozen waves, found no imaginary mode at its own wavevectors."]}, "run_times": {"this_property": ["r²SCAN DFPT Γ-point phonons, permittivity and Born charges with their ground state (8 atoms, 245 k-points, further k-points of its own for the field's response): 85 s on 16 vCPUs (AMD EPYC).", "r²SCAN DFPT Raman tensors and χ⁽²⁾ with their ground state (8 atoms, 4×4×4 k-mesh, 8×8×8 k-mesh for the density and further k-points of its own for the field's response): 18 min on 16 vCPUs (AMD EPYC).", "Together these used 5.3 vCPU-hours."]}}